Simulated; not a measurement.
{"formula": "C7H6ClNO2", "space_group": "P-1", "property": "effective masses", "method": {"name": "r²SCAN+rVV10 without spin–orbit coupling or phonons, as the bare bands' conductivity masses, averaged over each edge's carriers at 300 K", "program": "The DFT code and BoltzTraP2 26.3.1"}, "notes": ["A carrier's mass is the harmonic mean over directions.", "The distance to the next band is the least at one k-point, among the states within 0.1 eV of the edge.", "A density-of-states mass gives the effective density of states at 300 K, and can lie under the conductivity mass where a band isn't parabolic.", "Coordinates of k are in the reciprocal axes of the conventional cell.", "The remaining notes are on the crystal's structure and ground state.", "In a crystal of molecules, the gap in r²SCAN+rVV10 was typically 35 to 45% narrower than by G₀W₀ in our tests."], "caution": "Some of these results are doubtful; see the notes after them.", "values": {"electron_mass_mₑ": 7.5, "electron_masses_by_direction_mₑ": {"at 12° from a": 3.4, "at 19° from the normal to the ac plane": 13, "at 15° from c": 36}, "electron_density_of_states_mass_mₑ": 9.4, "effective_density_of_conduction_states_at_300_K_per_cm3": 7.2e+20, "conduction_bottom_at": "near k = (0.03, −0.38, 0.57)", "distance_to_the_next_conduction_band_eV": 0.0, "hole_mass_mₑ": 9.0, "hole_masses_by_direction_mₑ": {"at 4° from a": 5.1, "at 5° from the normal to the ac plane": 8.9, "at 4° from the normal to the ab plane": 41}, "hole_density_of_states_mass_mₑ": 6.9, "effective_density_of_valence_states_at_300_K_per_cm3": 4.6e+20, "valence_top_at": "zone-boundary point k = (0, 0.5, 0)", "distance_to_the_next_valence_band_eV": 0.01}, "structure": {"cell": {"a": 3.692, "b": 5.624, "c": 16.972, "alpha": 94.34, "beta": 96.28, "gamma": 101.7}, "sites": [["C", "2i", 0.0129, 0.5042, 0.2639], ["C", "2i", 0.1672, 0.4585, 0.1391], ["C", "2i", 0.1823, 0.8906, 0.3509], ["C", "2i", 0.1905, 0.7497, 0.2742], ["C", "2i", 0.348, 0.7017, 0.1415], ["C", "2i", 0.361, 0.8497, 0.2112], ["C", "2i", 0.3818, 0.267, 0.4294], ["H", "2i", 0.1275, 0.5785, 0.689], ["H", "2i", 0.0979, 0.2689, 0.4405], ["H", "2i", 0.4762, 0.7709, 0.0911], ["H", "2i", 0.5049, 1.0391, 0.2159], ["H", "2i", 0.5331, 0.4486, 0.421], ["H", "2i", 0.478, 0.8064, 0.5211], ["O", "2i", 0.012, 0.8083, 0.4037], ["O", "2i", 0.3802, 0.1194, 0.3558], ["N", "2i", -0.0016, 0.6407, 0.8026], ["Cl", "2i", 0.1569, 0.2625, 0.0543]], "relaxed_in": "r²SCAN+rVV10", "starting_structure": "a measured one from the Crystallography Open Database"}, "ground_state": {"method": "r²SCAN+rVV10", "program": "dft", "energy_above_hull_meV_per_atom": 297, "magnetic_order": "none"}, "notes_on_the_results": {"notes": ["The conduction band comes within 0.02 eV of its bottom at the zone-boundary point k = (0, 0.5, 0) too.", "HSE06 puts the conduction bottom near k = (0.03, −0.39, 0.5), so the electrons' masses may differ from these.", "HSE06 puts the valence top near k = (0.03, −0.39, 0.5), so the holes' masses may differ from these.", "The remaining notes are on the crystal's structure and ground state.", "Its volume ends 9% smaller than in the measured structure from which it began. The calculation leaves out thermal and zero-point expansion."], "on_the_method": {"known_error": "We have no test on crystals of molecules or on bands as narrow as its electrons' and holes', whose masses depend strongly on the functional, and whose real carriers often hop as small polarons."}}, "run_times": {"this_property": ["r²SCAN+rVV10 single point with band energies, 6 runs (34 atoms, 30 k-points): from 5 s (bands at 7 k-points) to 34 s (bands at 320 k-points) on 16 vCPUs (AMD EPYC), summing to 1.9 min.", "BoltzTraP2, band interpolation and Boltzmann transport (34 atoms, 8 bands, 350 irreducible k-points): 6 s on 4 vCPUs (Intel Xeon).", "Together these used 32 vCPU-minutes."]}}